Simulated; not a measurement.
{"formula": "Sc2MgInC", "space_group": "P4/mmm", "property": "relaxed structure and formation energy", "method": {"name": "r²SCAN", "program": "dft", "known_error": "On alloys and other crystals with few anions or none in our tests, it missed measured formation enthalpies by 0.05 eV per atom and volumes by 1.5% on average. Its competing phases and elements may have used any of our builds. Put on one zero, their energies agreed within 0.13 meV per atom in nine of ten, but about one magnetic run in fifty ended in another state."}, "notes": ["A learned potential took the relaxation's first steps, and DFT finished it. No distortion of lower symmetry was looked for, except any that an order of spins or orbitals brings, so the crystal may be unstable against one.", "The hull is built from a list of measured and predicted phases of these elements, in the same method. Most of those were relaxed by a learned potential and then loosely by DFT, which in a few left the potential's cell as it was.", "In our tests the cohesive energies of 22 transition metals missed by 0.4 eV per atom on average, and a compound carries its elements' errors in proportion.", "The states at the Fermi level are averaged over about 0.1 eV.", "Our list of phases has no other structure of this formula, so none was compared."], "structure": {"cell": {"a": 4.534, "c": 4.46}, "sites": [["Sc", "2e", 0, 0.5, 0.5], ["Mg", "1a", 0, 0, 0], ["In", "1c", 0.5, 0.5, 0], ["C", "1b", 0, 0, 0.5]], "relaxed_in": "r²SCAN", "before_relaxation": {"source": "a calculated one from the Alexandria database", "space_group": "P4/mmm", "cell": {"a": 4.553, "c": 4.474}, "sites": [["Sc", "2e", 0, 0.5, 0.5], ["Mg", "1a", 0, 0, 0], ["In", "1c", 0.5, 0.5, 0], ["C", "1b", 0, 0, 0.5]]}}, "values": {"formation_energy_eV_per_atom": -0.514, "energy_above_hull_meV_per_atom": 59, "cohesive_energy_eV_per_atom": 4.47, "band_gap_eV": 0.0, "states_at_fermi_level_per_eV_per_atom": 0.5, "unenhanced_sommerfeld_coefficient_mJ_per_K2_per_mol_of_atoms": 1.17, "density_g_per_cm3": 4.37, "volume_Å3_per_atom": 18.34, "magnetic_order": "none", "dimensions_of_bonding": 3, "is_polar": false, "nearest_neighbours_Å": {"Mg–C": 2.23, "Sc–C": 2.27, "Sc–In": 3.18}, "neighbours": {"Sc": "2 C at 2.27 Å (180° apart), 4 Mg at 3.18 Å, 4 In at 3.18 Å and 4 Sc at 3.21 Å", "Mg": "2 C at 2.23 Å (180° apart), 8 Sc at 3.18 Å and 4 In at 3.21 Å", "In": "8 Sc at 3.18 Å and 4 Mg at 3.21 Å [cuboctahedron]", "C": "2 Mg at 2.23 Å and 4 Sc at 2.27 Å [CMg₂Sc₄ octahedron]"}, "lowest_mixture_of_other_formulas": [{"formula": "Sc3InC", "space_group": "Pm-3m", "share_of_atoms": 0.556, "formation_energy_eV_per_atom": -0.812, "structure_is_from": "the Materials Project"}, {"formula": "Sc3C4", "space_group": "P4/mnc", "share_of_atoms": 0.156, "formation_energy_eV_per_atom": -0.554, "structure_is_from": "the Materials Project"}, {"formula": "Mg5In2", "space_group": "Ibam", "share_of_atoms": 0.156, "formation_energy_eV_per_atom": -0.119, "structure_is_from": "the Materials Project"}, {"formula": "Mg2In", "space_group": "P-62m", "share_of_atoms": 0.133, "formation_energy_eV_per_atom": -0.13, "structure_is_from": "the Materials Project"}], "energy_above_that_mixture_meV_per_atom": 59}, "notes_on_the_results": {"notes": ["The formation energy is relative to hcp Sc (ferromagnetic in r²SCAN, unlike the real metal; the moments lower that metal by about 40 meV per Sc atom), hcp Mg, tetragonal In and graphite.", "No lower state came from starting with parallel or opposed spins."]}, "run_times": {"relaxation_and_ground_state": ["The learned potential PET-MAD, first guess at the structure, which DFT may not use (5 atoms): 12 s on 4 vCPUs (Intel Xeon).", "r²SCAN single point, 13 runs: from 6 s (5 atoms, 360 k-points, light settings) to 21 s (10 atoms, 192 k-points, spin-polarised, light settings) on 4 vCPUs (Intel Xeon), summing to 2.5 min.", "r²SCAN relaxation, 2 runs (5 atoms, 4 steps): 13 s (384 k-points) and 15 s (972 k-points) on 4 vCPUs (Intel Xeon).", "r²SCAN single point with band energies (5 atoms, 432 k-points, bands at 228 k-points): 11 s on 4 vCPUs (Intel Xeon).", "Together these used 13 vCPU-minutes."]}}